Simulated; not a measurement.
{"formula": "MnNi3", "space_group": "Pm-3m", "property": "vacancy", "of": {"defect": "Mn vacancy", "charge": 0}, "method": {"name": "r²SCAN supercell, relaxed in a fixed cell", "program": "dft", "known_error": "In 25 pure metals the vacancy's energy was 0.3 eV from the measured one on average and up to 1.1 eV off; no alloy or metallic compound was checked, and of magnetic compounds only two oxides, whose O vacancies were 0.3 and 0.9 eV too high."}, "notes": ["It is in a ferromagnetic supercell of 64 atoms that repeats every 10.0 Å.", "In the compound the chemical potential of Mn is at most its element's, and wherever it is lower, the vacancy costs less by as much.", "The remaining notes are on the crystal's structure and ground state.", "r²SCAN can give a metal moments that are too large, or that the real one lacks, and can choose the wrong order."], "values": {"formation_energy_with_its_atom_put_in_its_element_eV": 3.02, "the_same_with_no_atom_moved_eV": 3.12, "element_as": "antiferromagnetic δ-Mn (space group Im-3m, lower in r²SCAN than its usual form)", "change_of_net_moment_muB": -3.9}, "structure": {"cell": {"a": 3.549}, "sites": [["Mn", "1a", 0, 0, 0], ["Ni", "3c", 0, 0.5, 0.5]], "relaxed_in": "r²SCAN", "starting_structure": "a measured one from the Crystallography Open Database"}, "ground_state": {"method": "r²SCAN", "program": "dft", "energy_above_hull_meV_per_atom": 0, "magnetic_order": "ferromagnetic"}, "notes_on_the_results": {"notes": ["Relaxing moves the nearest atoms: 12 Ni by 0.05 Å inwards on average.", "A learned potential (PET-OMat) gave DFT its first guess, and found no other low minimum by pushing the atoms around this vacancy."]}, "run_times": {"this_property": ["The learned potential PET-OMat, relaxations of a supercell with a vacancy (63 atoms, 1 defect position): 22 s on 16 vCPUs (Intel Xeon).", "r²SCAN relaxation in a fixed cell, 2 runs (3×3×3 k-mesh, spin-polarised, 4 steps): 43 s (63 atoms) and 56 s (64 atoms) on 16 vCPUs (AMD EPYC).", "r²SCAN single point, 2 runs (4 atoms, spin-polarised): 6 s (432 k-points) and 11 s (3,456 k-points) on 4 vCPUs (AMD EPYC).", "r²SCAN single point, 2 runs (63 atoms, spin-polarised): 32 s (3×3×3 k-mesh) and 1.7 min (6×6×6 k-mesh) on 16 vCPUs (AMD EPYC).", "Together these used 69 vCPU-minutes.", "Its runs, timed or not, include those on the perfect crystal, but not any shared ones behind its element's energy."]}}